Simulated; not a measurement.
{"formula": "CoP2O6", "space_group": "C2/c", "property": "lattice thermal conductivity", "of": {"temperature_K": 300}, "method": {"name": "the phonons' Boltzmann equation with three-phonon, four-phonon and isotope scattering but none by spins, and wave-like tunnelling between branches, on forces from r²SCAN+U", "program": "The DFT code, and phono3py 4.13, with our own scripts for the force constants, the four-phonon rates and the isotopes' scattering", "known_error": "In our test of r²SCAN near 300 K on 44 crystals that are bonded in three dimensions, it lay typically 13% above single crystals' measured values and 50% above polycrystals', and one in ten was off by a factor of 2. None of those was a metal or a magnet, or held hydrogen. Our first tests had four-phonon rates from the quartic constants alone. With this record's method, on r²SCAN's or r²SCAN+rVV10's forces from the DFT code, 68 crystals' conductivities near 300 K lay a median of 12% above their measured values, and missed them by a factor of 1.3 on average. Most of those have no molecular ion."}, "notes": ["The conductivity is a mean over directions, for the perfect lattice as it is at 0 K, whether or not that survives to this temperature.", "The force constants were fitted to the forces in 70 randomly displaced supercells, with Born charges found by perturbation theory with PBEsol+U, on the crystal as relaxed in that, with a U of 3.32 eV on Co.", "The strongest bonds set the cubic forces' share, which says little of a loosely held atom.", "The carriers' medians are weighted by the heat that each mode carries, and that of the free path needn't be the product of the other two. These medians follow whichever modes still carry the heat, so more scattering can raise them.", "Branches are counted from the lowest at each wavevector.", "The phonons' mesh has 150 wavevectors, and a listed mode's share of the heat is that of all its equivalent wavevectors together. The modes nearest Γ also stand for the longer waves that the mesh misses, so their shares, and those of the lowest frequencies, depend on the mesh. The four-phonon rates are sampled at random, so the lifetime and share of a mode that is scattered mostly that way can be far off.", "Tunnelling between branches is in the conductivity, and is left out of the shares of the heat and of the medians.", "An element's sites are numbered in the order in which the structure lists them.", "The heat capacity and the diffusivity too are the vibrations' alone.", "Wavevectors q are in the reciprocal axes of the conventional cell.", "The remaining notes are on the crystal's structure and ground state.", "In our tests on oxides, the gap in r²SCAN with a U missed measured ones by 0.5 eV on average, and was about as often too wide as too narrow.", "r²SCAN+U can choose the wrong magnetic order, or give one to a crystal that really has none."], "caution": "Some of these results are doubtful; see the notes after them.", "values": {"conductivity_W_per_m_K": 2.2, "conductivity_by_axis_W_per_m_K": {"a": 1.9, "b": 2.5, "c": 2.2}, "principal_conductivities_W_per_m_K": [1.9, 2.2, 2.5], "isotopically_pure_conductivity_W_per_m_K": 2.2, "conductivity_in_100_nm_grains_W_per_m_K": 1.8, "conductivity_by_axis_within_one_100_nm_grain_W_per_m_K": {"a": 1.6, "b": 2.0, "c": 1.8}, "frequency_below_which_heat_is_carried_in_100_nm_grains_cm-1": {"50%": 67, "90%": 218}, "percent_of_heat_by_the_lowest_three_branches_in_100_nm_grains": 53, "lattice_thermal_diffusivity_mm2_per_s": 1.0, "isochoric_heat_capacity_MJ_per_m3_K": 2.21, "heat_carriers": {"median_free_path_nm": 12, "median_speed_km_per_s": 2.9, "median_lifetime_ps": 4.6, "percent_of_heat_capacity_that_carries_half_the_heat": 0.79}, "frequency_below_which_heat_is_carried_cm-1": {"50%": 58, "90%": 199}, "percent_of_heat_by_frequency_cm-1": {"0 to 50": 38, "50 to 100": 34, "100 to 150": 12, "150 to 200": 6, "200 to 250": 4, "250 to 300": 1, "over 300": 5}, "percent_of_heat_by_branch": {"1": 21, "2": 26, "3": 14, "4": 3, "5": 2, "6": 2, "7 to 108": 31}, "modes_that_carry_the_most_heat": [{"branch": 3, "at": "q = (0, 1/5, 0)", "equivalent_wavevectors": 2, "frequency_cm-1": 50, "speed_km_per_s": 6.0, "lifetime_ps": 11, "percent_of_heat": 4.9}, {"branch": 2, "at": "q = (0, 1/5, 1/5)", "equivalent_wavevectors": 4, "frequency_cm-1": 38, "speed_km_per_s": 3.4, "lifetime_ps": 18, "percent_of_heat": 4.5}, {"branch": 1, "at": "q = (0, 0, 1/5)", "equivalent_wavevectors": 2, "frequency_cm-1": 26, "speed_km_per_s": 3.4, "lifetime_ps": 28, "percent_of_heat": 3.6}, {"branch": 1, "at": "q = (0, 1/5, 0)", "equivalent_wavevectors": 2, "frequency_cm-1": 27, "speed_km_per_s": 3.3, "lifetime_ps": 24, "percent_of_heat": 3.2}, {"branch": 2, "at": "q = (1/3, 0, −1/5)", "equivalent_wavevectors": 2, "frequency_cm-1": 36, "speed_km_per_s": 3.5, "lifetime_ps": 18, "percent_of_heat": 3.2}, {"branch": 3, "at": "q = (0, 0, 1/5)", "equivalent_wavevectors": 2, "frequency_cm-1": 41, "speed_km_per_s": 4.8, "lifetime_ps": 11, "percent_of_heat": 3.0}, {"branch": 2, "at": "q = (1/3, 1/5, 0)", "equivalent_wavevectors": 4, "frequency_cm-1": 46, "speed_km_per_s": 3.4, "lifetime_ps": 11, "percent_of_heat": 2.8}, {"branch": 1, "at": "q = (0, 1/5, 1/5)", "equivalent_wavevectors": 4, "frequency_cm-1": 32, "speed_km_per_s": 2.9, "lifetime_ps": 14, "percent_of_heat": 2.5}], "heat_capacity_weighted_anharmonic_linewidth_percent_of_frequency": 2.1, "cubic_forces_at_classical_thermal_displacements_percent_of_harmonic": 13, "four_phonon_percent_of_heat_carrying_phonons_scattering": 20, "tunnelling_percent_of_conductivity": 19}, "structure": {"cell": {"a": 11.808, "b": 8.31, "c": 9.961, "beta": 118.6}, "sites": [["Co", "4c", 0.25, 0.25, 0], ["Co", "4e", 0, 0.5527, 0.25], ["P", "8f", 0.009, 0.2372, 0.4764], ["P", "8f", 0.1964, 0.0077, 0.6957], ["O", "8f", 0.0348, 0.3795, 0.408], ["O", "8f", 0.0477, 0.2574, 0.917], ["O", "8f", 0.0793, 0.113, 0.1558], ["O", "8f", 0.1406, 0.1387, 0.5622], ["O", "8f", 0.201, 0.4197, 0.8239], ["O", "8f", 0.2329, 0.0791, 0.846]], "relaxed_in": "r²SCAN+U (U = 2.3 eV on Co)", "starting_structure": "a measured one from the Crystallography Open Database"}, "ground_state": {"method": "r²SCAN+U", "program": "dft", "energy_above_hull_meV_per_atom": 0, "magnetic_order": "ferrimagnetic", "kind_of_order_is_decided_in_this_method": false}, "notes_on_the_results": {"notes": ["Those differ slightly, which adds to the error of any difference between the runs, and can by itself fail a check.", "The isotopes' scattering is by Tamura's formula, with each atom's density of modes from our own sum over 9,259 wavevectors, in place of phono3py's widths.", "The four-phonon rates are our own sum of the golden rule. Beside the quartic constants, their amplitude has the cubic ones in second order, which cancel much of the quartic term where stiff bonds swing.", "Resonances, which the three-phonon rates already count, are subtracted from the four-phonon ones, and a rate that then falls below zero is set to zero.", "The direction of the lowest principal value lies 5° from a.", "The forces are those of the ferrimagnetic state that was calculated, at 0 K. Its spins or orbitals then have less symmetry than the crystal, so the fit averages the force constants over their domains, and misses the harmonic forces by 1.1%. Heat that the spins carry is left out, and so is their scattering of phonons. That scattering would lower the lattice's part, above all where the spins are disordered. In our test at 300 K, MnF₂, MnO and MnTe, and NiO and Fe₂O₃ with a U, came out at 0.7 to 1.4 times their measured conductivities, but Cr₂O₃ at 3.4 times.", "The conductivity along a may not be converged, since the mesh of phonons has no more wavevectors along a than the coarser one that checks it.", "The conductivity would be 23% higher without four-phonon scattering, and unchanged in the relaxation-time approximation.", "Our own correction for the longest sound waves, which phono3py's mesh samples poorly, gives 14% of the conductivity.", "The grains' walls are taken to scatter every phonon. The conductivity in grains includes 0.42 W/(m K) of tunnelling, which was calculated again with the walls' scattering added to the modes' widths. The values by axis within one grain include tunnelling.", "Tunnelling isn't calculated again for the mean values without four-phonon scattering and with one isotope of each element, but is held at 0.42 W/(m K).", "By the fitted force constants, the lowest optical mode at Γ is 66 cm⁻¹, with 92% of its kinetic energy on O (35% on O4 and 33% on O3); and the lowest mode of the waves that double the cell, at the zone-boundary point q = (1, 0, 0), is 40 cm⁻¹, with 80% of its kinetic energy on O (31% on O3 and 26% on O4) and 17% on Co. Under 40 cm⁻¹ the fit can be off by tens of cm⁻¹, and can hide a weak instability. A mode can be low because its atoms are heavy, so these shares needn't show which atom is held most loosely.", "A separate calculation of its harmonic spectrum, by frozen waves, found no imaginary mode at its own wavevectors.", "The remaining notes are on the crystal's structure and ground state.", "The magnetic order is undecided, since the lowest states are too close to rank with confidence."]}, "run_times": {"this_property": ["Drawing of randomly displaced supercells: 4 s on 4 vCPUs (AMD EPYC).", "r²SCAN+U single point, 67 runs (spin-polarised): from 46 s (108 atoms, 4 k-points) to 16 min (180 atoms, 4 k-points) on 16 vCPUs, summing to 4.7 h.", "r²SCAN+U single point (144 atoms, 2 k-points, spin-polarised): 1.9 min on 32 vCPUs (AMD EPYC).", "r²SCAN+U single point, with its SCF unconverged, 6 runs (spin-polarised): from 11 min (180 atoms, 2 k-points) to 29 min (180 atoms, 4 k-points) on 16 vCPUs (AMD EPYC), summing to 1.7 h.", "r²SCAN+U single point, 6 runs (spin-polarised): from 23 min to 45 min (both of those: 180 atoms, 2 k-points) on 32 vCPUs (AMD EPYC), summing to 3.0 h.", "PBEsol+U single point, 3 runs (36 atoms, spin-polarised): from 19 s (30 k-points) to 39 s (100 k-points) on 16 vCPUs (AMD EPYC), summing to 85 s.", "PBEsol+U search for the lowest filling of the orbitals (36 atoms, 9 k-points, spin-polarised, light settings): 4.3 min on 4 vCPUs (AMD EPYC).", "PBEsol+U relaxation (36 atoms, 30 k-points, spin-polarised, 8 steps): 33 s on 16 vCPUs (AMD EPYC).", "PBEsol+U single point with band energies, 3 runs (36 atoms, 100 k-points, spin-polarised): from 45 s (bands at 31 k-points) to 71 s (bands at 106 k-points) on 16 vCPUs (AMD EPYC), summing to 2.8 min.", "PBEsol+U DFPT permittivity and Born charges with their ground state (36 atoms, 24 k-points, spin-polarised): 7.5 min on 16 vCPUs (AMD EPYC).", "phono3py and our own script, phonon Boltzmann transport with three-phonon scattering and randomly sampled four-phonon processes, after a fit of force constants to given forces (36 atoms, 150 three-phonon q-points): 32 min on 16 vCPUs (AMD EPYC).", "Together these used 211 vCPU-hours."]}}